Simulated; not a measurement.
{"formula": "MgV2Ir3", "space_group": "P4/mmm", "property": "magnetic ordering temperature, exchange couplings and magnons", "method": {"name": "r²SCAN linear response, with a classical Monte Carlo", "program": "The DFT code and UppASD 6.0.2"}, "notes": ["The spins are turned slightly, with all the electrons free to relax, and the energy is mapped on E = −Σ J e·e over pairs of unit vectors, so a positive J favours parallel spins.", "The model leaves out anisotropy, which can hold a collinear order against a small gain.", "The Curie–Weiss temperature is much rougher than an ordering temperature, and can have the wrong sign where couplings compete.", "A coupling's neighbours are the number of such pairs that an atom of its first site has, on average.", "The values leave out spin–orbit coupling.", "The remaining notes are on the crystal's structure and ground state.", "r²SCAN can give a metal moments that are too large, or that the real one lacks, and can choose the wrong order."], "caution": "Some of these results are doubtful; see the notes after them.", "values": {"neel_temperature_K": null, "mean_field_temperature_K": null, "curie_weiss_temperature_K": 242, "model_keeps_the_order": false, "magnon_bandwidth_meV": null, "mean_spins_with_what_they_induce_μB": {"V": 0.85}, "chief_couplings": [{"pair": "V–V", "distance_Å": 2.84, "neighbours": 4, "spins": "parallel", "J_meV": 24.7}, {"pair": "V–V", "distance_Å": 3.56, "neighbours": 1, "spins": "parallel", "J_meV": -0.16}, {"pair": "V–V", "distance_Å": 4.01, "neighbours": 4, "spins": "parallel", "J_meV": -0.35}, {"pair": "V–V", "distance_Å": 4.56, "neighbours": 4, "spins": "parallel", "J_meV": -0.6}, {"pair": "V–V", "distance_Å": 5.37, "neighbours": 4, "spins": "parallel", "J_meV": 0.7}, {"pair": "V–V", "distance_Å": 5.68, "neighbours": 4, "spins": "parallel", "J_meV": -3.9}, {"pair": "V–V", "distance_Å": 7.01, "neighbours": 1, "spins": "opposed", "J_meV": -4.2}, {"pair": "V–V", "distance_Å": 8.52, "neighbours": 4, "spins": "parallel", "J_meV": -2.0}, {"pair": "V–V", "distance_Å": 10.95, "neighbours": 8, "spins": "opposed", "J_meV": -0.5}]}, "structure": {"cell": {"a": 2.839, "c": 10.571}, "sites": [["Mg", "1a", 0, 0, 0], ["V", "2g", 0, 0, 0.3314], ["Ir", "1d", 0.5, 0.5, 0.5], ["Ir", "2h", 0.5, 0.5, 0.181]], "relaxed_in": "r²SCAN", "starting_structure": "a calculated one from the Alexandria database"}, "ground_state": {"method": "r²SCAN", "program": "dft", "energy_above_hull_meV_per_atom": 22, "magnetic_order": "antiferromagnetic"}, "notes_on_the_results": {"notes": ["In this calculation it is a metal.", "All of one atom's couplings add up to: V +81.4 meV. In such a sum each counts as positive where it favours this order. The model fades them out between 12 and 24 Å, and each sum is of the faded ones, though the chief couplings are given whole. In the model, parallel spins lie 9.5 meV per spin above this order, with the structure held.", "Cooled in UppASD, the model ends in a spiral or canted state, 0.68 meV per spin below this order. That gain is 1.6% of the cooled state's energy. In that state the V–V pairs at 2.84 Å that are parallel in this order have a mean cosine of +0.90, and the V–V pairs at 5.68 Å that are parallel in this order have a mean cosine of +0.62.", "In a classical Monte Carlo (UppASD) the cooled state orders at 106 K, against 319 K in mean field. Since that state isn't the collinear order that was calculated, neither of its temperatures is given as a value. Couplings from small turns may not hold so far from the calculated order, so they suggest only that turning some spins would lower it. Moments this small change their size as they turn, which the model leaves out, so the temperatures may be wrong by a factor of two or more.", "The response is on a k-mesh of 867 points, with a smearing of 0.1 eV.", "A metal's distant couplings converge slowly. In our test on 142 metals of up to 16 atoms, by the force theorem, a k-mesh 1.5 times as fine, with the couplings faded out by 36 Å, changed the mean-field temperature by a median 1%. It changed those stiffnesses and magnon speeds that we would give as values by a median 3%, and one in ten by over 14%, and it reversed the order's stability against small turns in 9 of the metals."]}, "run_times": {"this_property": ["r²SCAN single point (12 atoms, 98 k-points, spin-polarised, light settings): 12 s on 4 vCPUs (AMD EPYC).", "r²SCAN single point with exchange couplings (12 atoms, 867 k-points, spin-polarised): 15 min on 16 vCPUs (Intel Xeon).", "UppASD, classical Heisenberg Monte Carlo temperature scan with the model's ground state (4 spins and 2,704 couplings per cell, supercells of some thousands of spins): 11 min on 4 vCPUs (AMD EPYC).", "Together these used 4.8 vCPU-hours."]}}